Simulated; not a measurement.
{"formula": "MgZn2Se3", "space_group": "Cc", "property": "effective masses", "method": {"name": "r²SCAN without spin–orbit coupling or phonons, as the bare bands' conductivity masses, averaged over each edge's carriers at 300 K", "program": "The DFT code and BoltzTraP2 26.3.1", "known_error": "In our tests against HSE06 with spin–orbit coupling, r²SCAN's mean masses were 8% off for the electrons of 12 semiconductors and 13% off for the holes of nine, which were mostly too light."}, "notes": ["A carrier's mass is the harmonic mean over directions.", "The distance to the next band is the least at one k-point, among the states within 0.1 eV of the edge.", "The remaining notes are on the crystal's structure and ground state.", "The gap in r²SCAN is typically 20 to 30% too narrow, by our tests."], "structure": {"cell": {"a": 7.051, "b": 12.24, "c": 7.043, "beta": 109.34}, "sites": [["Mg", "4a", 0, 0.0857, 0], ["Zn", "4a", 0.0008, 0.2526, 0.5004], ["Zn", "4a", 0.0018, 0.4172, 0.0004], ["Se", "4a", 0.3699, 0.4111, 0.1162], ["Se", "4a", 0.3714, 0.2432, 0.629], ["Se", "4a", 0.386, 0.0824, 0.1296]], "relaxed_in": "r²SCAN", "starting_structure": "a calculated one from the Alexandria database"}, "values": {"electron_mass_mₑ": 0.17, "electron_masses_by_direction_mₑ": {"at 13° from the normal to the ab plane": 0.16, "at 13° from a": 0.17, "along b": 0.17}, "electron_density_of_states_mass_mₑ": 0.16, "effective_density_of_conduction_states_at_300_K_per_cm3": 1.6e+18, "conduction_bottom_at": "Γ", "distance_to_the_next_conduction_band_eV": 1.15, "hole_mass_mₑ": 0.85, "hole_masses_by_direction_mₑ": {"at 4° from the normal to the ab plane": 0.71, "along b": 0.93, "at 4° from a": 0.95}, "hole_density_of_states_mass_mₑ": 2.1, "effective_density_of_valence_states_at_300_K_per_cm3": 7.6e+19, "valence_top_at": "Γ", "distance_to_the_next_valence_band_eV": 0.0}, "ground_state": {"method": "r²SCAN", "program": "dft", "energy_above_hull_meV_per_atom": 13, "magnetic_order": "none"}, "run_times": {"this_property": ["r²SCAN single point with band energies, 6 runs (12 atoms, 36 k-points): from 14 s (bands at 64 k-points) to 75 s (bands at 261 k-points) on 16 vCPUs, summing to 4.3 min.", "BoltzTraP2, band interpolation and Boltzmann transport (12 atoms, 5 bands, 711 irreducible k-points): 19 s on 4 vCPUs (AMD EPYC).", "Together these used 70 vCPU-minutes."]}}